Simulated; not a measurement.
{"formula": "Ce3PuO8", "space_group": "R-3m", "property": "relaxed structure and formation energy", "method": {"name": "r²SCAN+U (U = 1 eV on Ce and 1 eV on Pu)", "program": "dft", "known_error": "On 18 oxides and halides of Np and Pu in our tests, each left out of the fit of its elements' energies, it missed measured formation enthalpies by 0.04 eV per atom on average, but, partly against estimated enthalpies, it put some halides 0.05 to 0.27 too low."}, "notes": ["A learned potential took the relaxation's first steps, and DFT finished it. No distortion of lower symmetry was looked for, except any that an order of spins or orbitals brings, so the crystal may be unstable against one.", "The values with spin–orbit coupling rest on a further run, with no atom moved and the spins started along c. All the others leave it out.", "The hull is built from a list of measured and predicted phases of these elements, in the same method. Most of those were relaxed by a learned potential and then loosely by DFT, which in a few left the potential's cell as it was.", "The energies of the metals with a U, and of O₂, F₂ and Cl₂, each have a shift that is fitted to measured formation enthalpies.", "The density takes Pu's mass number as 244.", "A label such as Ce1 counts that element's sites, in the structure's order.", "The formation energy is relative to Ce's fitted energy, Pu's fitted energy and O₂'s fitted energy.", "Our list of phases has no other structure of this formula, so none was compared.", "The moments on plutonium are the spins alone, without the orbital moment, which opposes the spin and is usually as large or larger. The real moments on plutonium, and their order, may be quite different, or they may vanish.", "Plutonium has no stable isotope, so this crystal is radioactive.", "The formation energy isn't corrected for spin–orbit coupling.", "In our tests on UO₂, CeO₂ and CeF₃, the gap in r²SCAN+U was about 1 to 3 eV too narrow (against the measured gaps in Chen and Kaltsoyannis, J. Phys. Chem. C 126, 11426, 2022; Lukens et al., Chemical Science, 2023; and Itoh et al., Journal of Luminescence, 2009).", "With spin–orbit coupling a gap in r²SCAN+U is usually too narrow, so it needn't be nearer the real one than the gap without.", "r²SCAN+U can choose the wrong magnetic order, or give one to a crystal that really has none."], "caution": "Some of these results are doubtful; see the notes after them.", "structure": {"cell": {"a": 3.836, "c": 37.72}, "sites": [["Ce", "3a", 0, 0, 0], ["Ce", "6c", 0, 0, 0.2499], ["Pu", "3b", 0, 0, 0.5], ["O", "6c", 0, 0, 0.0626], ["O", "6c", 0, 0, 0.1866], ["O", "6c", 0, 0, 0.3124], ["O", "6c", 0, 0, 0.4377]], "relaxed_in": "r²SCAN+U (U = 1 eV on Ce and 1 eV on Pu)", "before_relaxation": {"source": "a guess, made by putting other elements into another crystal's structure, and relaxing or resizing it with learned potentials", "space_group": "R-3m", "cell": {"a": 3.829, "c": 37.703}, "sites": [["Ce", "3a", 0, 0, 0], ["Ce", "6c", 0, 0, 0.2498], ["Pu", "3b", 0, 0, 0.5], ["O", "6c", 0, 0, 0.0628], ["O", "6c", 0, 0, 0.1863], ["O", "6c", 0, 0, 0.3124], ["O", "6c", 0, 0, 0.4386]]}}, "values": {"formation_energy_eV_per_atom": -3.73, "energy_above_hull_meV_per_atom": 0, "band_gap_eV": 1.46, "gap_is_direct": false, "least_direct_gap_eV": 1.57, "density_g_per_cm3": 8.21, "volume_Å3_per_atom": 13.35, "magnetic_order": "ferromagnetic", "kind_of_order_is_decided_in_this_method": false, "net_moment_μB_per_formula_unit": 4.0, "band_gap_with_spin_orbit_eV": 1.28, "dimensions_of_bonding": 3, "is_polar": false, "nearest_neighbours_Å": {"Pu–O": 2.34, "Ce–O": 2.35}, "neighbours": {"Ce1 and Ce2": "8 O at 2.35 to 2.39 Å [CeO₈ cube]", "Pu": "8 O (6 at 2.34 and 2 at 2.35 Å) [PuO₈ cube]", "O1 and O3": "4 Ce at 2.35 to 2.36 Å", "O2": "3 Pu at 2.34 Å and 1 Ce at 2.39 Å", "O4": "3 Ce at 2.35 Å and 1 Pu at 2.35 Å"}, "shortest_distances_of_other_pairs_Å": {"Ce–Ce": 3.84, "Pu–Pu": 3.84, "Ce–Pu": 3.84}, "lowest_mixture_of_other_formulas": [{"formula": "CeO2", "space_group": "Fm-3m", "share_of_atoms": 0.5, "formation_energy_eV_per_atom": -3.768, "structure_is_from": "the Materials Project"}, {"formula": "CePuO4", "space_group": "R-3m", "share_of_atoms": 0.5, "formation_energy_eV_per_atom": -3.693, "structure_is_from": "Alexandria"}], "energy_above_that_mixture_meV_per_atom": 0}, "notes_on_the_results": {"notes": ["Through its 8 O, Ce1 shares edges with 12 Ce. Through its 8 O, Ce2 shares edges with 9 Ce and 3 Pu. Through its 8 O, Pu shares edges with 6 Ce and 6 Pu.", "The relaxed crystal is itself among the listed phases, one built by analogy with a form of Ce₃UO₈.", "The magnetic order is undecided, since the lowest states are too close to rank with confidence.", "Occupations of the f shells' natural orbitals, out of 1 for each spin, with U = 1 eV on Ce and 1 eV on Pu: Ce1, 0.14, 0.06 × 3, 0.04 × 3 in both spins; Ce2, majority 0.14, 0.07, 0.06 × 2, 0.04 × 3 and minority 0.14, 0.06 × 3, 0.04, 0.03 × 2; Pu, majority 0.99 × 3, 0.98, 0.20, 0.10 × 2 and minority 0.15, 0.07 × 2, 0.05, 0.04 × 3. These 5f orbitals are found without spin–orbit coupling, which would mix them, so the real states are combinations of them.", "The electrons with a U may settle in several states, and this is the lowest that a search found in this cell.", "The band gap is indirect, from the zone-boundary point k = (0, 0, 1.5) to the zone-boundary point k = (0, 0.5, 1). Both edges of the gap belong to the majority spin. The least direct gap within one spin lies at the zone-boundary point k = (0, 0, 1.5). Here k is in the reciprocal axes of the conventional cell."]}, "run_times": {"relaxation_and_ground_state": ["The learned potential PET-OMat, first guess at the structure, which DFT may not use (12 atoms): 9 s on 4 vCPUs (Intel Xeon).", "r²SCAN+U single point, 15 runs (spin-polarised): from 23 s (12 atoms, 49 k-points, light settings) to 16 min (12 atoms, 100 k-points) on 4 vCPUs, summing to 42 min.", "r²SCAN+U single point, 5 runs (spin-polarised): from 23 s (24 atoms, 64 k-points, light settings) to 2.3 min (48 atoms, 32 k-points, light settings) on 16 vCPUs, summing to 6.0 min.", "r²SCAN+U search for the lowest filling of the orbitals, 2 runs (12 atoms, 16 k-points, spin-polarised, light settings): 15 to 22 s each on 4 vCPUs (Intel Xeon).", "r²SCAN+U relaxation (12 atoms, 100 k-points, spin-polarised, 6 steps): 35 s on 16 vCPUs (AMD EPYC).", "r²SCAN+U single point with band energies, 2 runs (12 atoms, 338 k-points, spin-polarised): 32 s (bands at 61 k-points) and 39 s (bands at 26 k-points) on 16 vCPUs (Intel Xeon).", "r²SCAN+U single point with band energies (12 atoms, 49 k-points, bands at 14 k-points, spin-polarised): 28 s on 4 vCPUs (AMD EPYC).", "r²SCAN+U+SOC single point with band energies, 2 runs (12 atoms, 49 k-points): 41 s (bands at 14 k-points) and 2.3 min (with a search for the band edges over many further k-points) on 16 vCPUs.", "Together these used 5.7 vCPU-hours."]}}